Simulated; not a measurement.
{"formula": "SrMoO4", "space_group": "P2_1/c", "property": "point defect", "of": {"defect": "Ni on Mo's site"}, "method": {"name": "r²SCAN supercell at one k-point, searched from several starting structures in PBEsol, corrected for its size, and set against HSE06's band edges", "program": "VASP 6.6.1, with our DFT code for the band edges and the permittivity, and pydefect 0.10.1 for the correction", "known_error": "Twenty-nine levels of Ti to Cu, nearly all in tetrahedral semiconductors, were 0.2 eV from measured ones on average, but both in gaps of over 3.5 eV were 0.8 too high; formation energies were 0.5 eV off for Schottky and Frenkel pairs, nearly all in halides, and a like calculation of neutral oxygen vacancies was 0.8 eV off."}, "notes": ["Charges from +4 to −5 were calculated, in a supercell of 72 atoms whose images lie 10.3 Å apart. There, at one mean-value k-point, away from Γ, VASP relaxed 47 defect structures with PBEsol, and then, with r²SCAN, the best at each charge that the defect held. A relaxation stops, often at its first step in the second functional, once it is predicted to gain under 4 meV more in the first or 8 meV in the second, and that gain is counted. One that runs out of steps may have up to 50 meV left. The size correction (after Kumagai and Oba) uses a static permittivity of 7.6 to 11.5 by axis.", "Only the nearest neighbours are listed, so longer bonds may be left out.", "The remaining notes are on the crystal's structure and ground state.", "In a wide-gap oxide of Ti, V, Nb, Ta, Mo or W, the gap in r²SCAN is typically 0 to 15% below the measured edge of absorption, by our tests."], "caution": "Some of these results are doubtful; see the notes after them.", "structure": {"cell": {"a": 7.088, "b": 7.521, "c": 8.726, "beta": 126.66}, "sites": [["Sr", "4e", 0.1727, 0.1522, 0.2731], ["Mo", "4e", 0.3152, 0.6653, 0.1965], ["O", "4e", 0.1239, 0.6498, 0.6116], ["O", "4e", 0.1845, 0.0025, 0.7486], ["O", "4e", 0.3373, 0.6043, 0.0128], ["O", "4e", 0.392, 0.2188, 0.113]], "relaxed_in": "r²SCAN", "starting_structure": "a guess, made by putting other elements into another crystal's structure, and relaxing or resizing it with learned potentials"}, "values": {"stable_charges": null, "transition_levels": null, "formation_energy_with_fermi_level_at_valence_band_top_eV": null, "formation_energy_with_fermi_level_in_mid_gap_eV": null}, "ground_state": {"method": "r²SCAN", "program": "our DFT code", "energy_above_hull_meV_per_atom": 53, "magnetic_order": "none"}, "notes_on_the_results": {"notes": ["The band edges are HSE06's, by our DFT code, 5.7 eV apart. Aligned by the mean electrostatic potential, HSE06's valence-band top lies 0.71 eV below r²SCAN's, and its conduction-band bottom 0.40 eV above r²SCAN's, whose gap is 4.64 eV with the supercell's settings. Unless it is said below, a deep level stays put while those edges move, so its depth changes by that edge's shift.", "The defect's levels aren't settled, since at a charge of +4, +3 and −4 the whole cell rearranged. Started from the same rearrangement, the perfect supercell gains nothing that matters in PBEsol, so the rearrangement is the defect's own, and reaches too far for this cell.", "The study goes on without counting those runs of the defect, so none of the numbers below is settled. That leaves no calculated state at a charge of +4 and +3, though one there may be stable. It may lie far lower, so any formation energy below may be far too high, and any charge beyond those that were calculated is a guess. As the Fermi level rises through the gap, the defect's charge goes from +2 to +1, then 0, then −1, then −2, then −3, then −4. (+2/+1) lies 0.49 eV above the valence-band top and 5.25 eV below the conduction-band bottom. (+1/0) lies 2.14 eV above the valence-band top and 3.60 eV below the conduction-band bottom. (0/−1) lies 2.30 eV above the valence-band top and 3.45 eV below the conduction-band bottom. (−1/−2) lies 3.61 eV above the valence-band top and 2.13 eV below the conduction-band bottom. (−2/−3) lies 4.33 eV above the valence-band top and 1.41 eV below the conduction-band bottom. (−3/−4) lies 5.20 eV above the valence-band top and 0.55 eV below the conduction-band bottom.", "At a charge of −4, with two unpaired electrons and 79% of the atoms' spin on one Ni, it has 3 O at 1.80 to 1.93 Å, where Mo had 4 O at 1.77 Å (of which 1 O is now 2.77 Å away), and lies 0.5 Å off the site, and 2 O atoms have moved 1.0 Å off their sites. At a charge of −3, with three unpaired electrons and 62% of the atoms' spin on one Ni, it has 3 O at 1.73 to 1.85 Å, where Mo had 4 O at 1.77 Å (of which 1 O is now 3.01 Å away), and lies 0.6 Å off the site, and one O atom has moved 1.0 Å away from the defect's site. At a charge of −2, with four unpaired electrons and 54% of the atoms' spin on one Ni, it has 4 O at 1.75 to 1.87 Å, where Mo had 4 O at 1.77 Å. At a charge of −1, with one unpaired electron and 61% of the atoms' spin on one Ni, it has 4 O at 1.70 to 1.75 Å, where Mo had 4 O at 1.77 Å. At a charge of 0, it has 4 O at 1.67 to 1.70 Å, where Mo had 4 O at 1.77 Å.", "Formation energy, not settled: 4.00 eV with the Fermi level in mid-gap (1.95 eV at the valence-band top and −2.96 eV at the conduction-band bottom), under the conditions of growth that favour the defect most, with chemical potentials, counted from the elements at 0 K, of −1.63 eV for Ni and −6.80 eV for Mo, in equilibrium with O₂ gas at 1000 K and 1 bar and solid Sr₂NiMoO₆ from the Materials Project. Where the energy is below zero, the defect would form until it had moved the Fermi level.", "At a charge of 0 the defect can capture an electron from the conduction-band bottom, which frees 3.45 eV. Its luminescence isn't settled, since its levels aren't, so these numbers are only for information. The atoms then move, by 4.3 amu^½ Å in mass-weighted distance, and give 1.02 eV to phonons, so the emission peaks at 2.43 eV. Of that relaxation, 0.39 eV is the correction for the cell's size, mostly for the ions' polarisation beyond it. The motion and its forces are only those within the cell. By the forces that set off that motion, the phonons' mean energy is 55 meV, and so the Huang–Rhys factor is 19. That makes the band 0.56 eV wide at half its height in the cold, and 0.63 eV at 300 K. The two states' parabolas cross 1.4 eV up, which is the classical barrier to capture without light. Any error in HSE06's gap passes into these energies.", "At a charge of +4, +3, −4 and −5 at least one starting structure didn't settle, or rearranged the whole cell, and is left out. Where Ni has a partly filled d or f shell, its levels are less sure, since r²SCAN misplaces such a shell. The spin isn't settled, since with one unpaired electron the charge of +1 lies only about 0.01 eV higher than with three; and with two unpaired electrons the charge of −2 lies only about 0.01 eV higher than with four.", "These further numbers aren't settled. States at a charge of +4, +3 and −4 aren't counted, since the whole cell rearranged. If they are counted, then by r²SCAN's own states, at +4, +3, +2, +1, 0, −1, −2, −3, −4 and −5, (+4/+1) lies 0.81 eV above the valence-band top, the uncounted state at a charge of +3 misses being stable by 0.41 eV and the uncounted state at a charge of −4 misses being stable by 0.02 eV.", "The remaining notes are on the crystal's structure and ground state.", "The crystal lies 53 meV per atom above another structure of this formula, one from the Materials Project in space group I4_1/a."]}, "run_times": {"this_property": ["Our DFT code, r²SCAN single point (24 atoms, 30 k-points): 12 s on 4 vCPUs (AMD EPYC).", "Our DFT code, HSE06 single point with band energies (24 atoms, 20 k-points, bands at 5 k-points): 2.6 min on 16 vCPUs (AMD EPYC).", "Our DFT code, r²SCAN single point with band energies (24 atoms, 48 k-points, bands at 4 k-points): 15 s on 4 vCPUs (AMD EPYC).", "Our DFT code, r²SCAN DFPT Γ-point phonons, permittivity and Born charges with their ground state (24 atoms, 30 k-points, further k-points of its own for the field's response): 71 s on 16 vCPUs (AMD EPYC).", "pydefect, finite-size charge corrections, 59 runs: 2 to 4 s each on 4 vCPUs, summing to 2.2 min.", "Its runs, timed or not, include those on the perfect crystal, and any on an element, but not those behind its hull of competing phases."]}}